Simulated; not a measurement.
{"material": "perovskite SrTiO₃ with 1 La for Sr and 1 Al for Ti in 4 formula units, in the lowest arrangement found, stress-free", "wanted": "its permittivity, soft modes and gap, as a capacitor's dielectric", "series": ["perovskite SrTiO₃ with 1 La for Sr in 4 formula units, made neutral, in the lowest arrangement found, stress-free: what makes it neutral changes"], "method": "Plane-wave PAW DFT in VASP 6.6.1 (a patched build, r10), at 0 K and without spin, in a neutral periodic cell, Sr₃LaTi₃AlO₁₂. It has a cutoff of 600 eV, mostly the GW potentials, a correction for Pulay stress, and 16 k-points, moved a quarter of a step off Γ. The learned potential PET-MAD searched for distortions from 34 shaken starts, and PBEsol relaxed its lowest minimum. As the cell repeats, its added La and Al atoms form endless rows of sites under 4 Å apart. Each functional relaxed the atoms and the lattice itself, and went on downhill wherever a vibration at Γ was unstable, alone or with a strain, whose stiffness was taken from the learned potential. So only distortions with this cell's period were tried. Force constants are by central differences: along all 57 directions in PBEsol, and along the soft and polar ones (13 in r²SCAN+rVV10 and 14 in the LDA) in the others, with PBEsol's between the rest. Optical permittivities and Born charges are by perturbation theory, which VASP doesn't have for meta-GGAs. So each permittivity that is labelled r²SCAN+rVV10 has that functional's structure and forces, but PBEsol's optical part and Born charges on that structure. For fields of 1 MV/cm, the atoms are relaxed at fixed strain under the field's forces on their zero-field Born charges, with the symmetry that the field leaves. Gaps are on a finer mesh through Γ. A hybrid's is for the r²SCAN+rVV10 structure, as PBEsol's gap there plus the hybrid's change from it on a coarse mesh. The dielectric-dependent hybrid is PBE0 with its share of exact exchange set to 1 over PBEsol's mean optical permittivity there.", "definitions": "Permittivities are relative and at fixed strain, for one domain with classical ions at 0 K, and have no part from moving walls, hopping defects or carriers. a, b and c are the conventional axes of the ideal perovskite structure, as this cell deforms them. Where it shears them, values along a, b and c are along the three perpendicular directions that lie nearest to them. A mean is a third of the trace. A numerical range is for every force constant being 0.1 eV/Å² stiffer or softer, and a permittivity is given as over a value where a direction that carries a dipole is too flat to resolve. The permittivity between two fields is the change in electric displacement over the change in field, each applied to the relaxed cell. An axis's soft mode is the lowest transverse vibration that gives at least a tenth of the ions' permittivity along it, or else the one that gives most. Where several give about a tenth, a slight change in the forces can change which that is. A negative frequency is an imaginary one. A polar distortion is one that allows a polarisation which the ions on their ideal sites wouldn't, and may be only a dopant's off-centring. Shifts are from the nearest ideal sites, less the anions' mean shift. Their polarisation has no part from the electrons, and includes that of the atoms that move around a dopant or vacancy, which isn't ferroelectricity. Space groups hold within 0.012 Å, and coordinations are Hoppe's effective ones. A cell's framework is the bonds of the cations on Ti's sites, up to 1.3 times each one's mean length. The cell counts as its phase while it keeps most of the ideal framework's bonds, gains few others, and keeps roughly its shape, so it may be tilted, distorted, or rebuilt around a dopant.", "known_errors": ["Against measurements, where the first method is judged by marks that were set beforehand. In these checks alone, a cell with any polar distortion counts as having a 1/ε of 0, since none of the measured crystals is ferroelectric.", "1/ε of titanates and KTaO₃ at room temperature, in r²SCAN+rVV10, PBEsol and the LDA: 5 values are off by a mean 46%, 61% and 32%, or with signs −43%, −61% and −12% (mark 20%). That misses. Scored again afterwards, with each polar cell's own permittivity: 5 values are off by a mean 36%, 42% and 32%, or with signs −33%, −41% and −12%.", "1/ε of rutile, titanates and BaZrO₃ under 50 K, in r²SCAN+rVV10, PBEsol and the LDA: 6 values are off by a mean 32%, 49% and 31%, or with signs −27%, −49% and −2.7% (mark 20%). That misses.", "1/ε between undoped oxides or their axes, in r²SCAN+rVV10, PBEsol and the LDA: 20 changes are off by 23%, 24% and 26% of their mean size (mark 50%); the sign is right in 20, 20 and 20 of 20 (mark 80%). That passes. Scored again afterwards, with each polar cell's own permittivity: 20 changes are off by 24%, 26% and 26% of their mean size; the sign is right in 20, 19 and 20 of 20.", "1/ε with doping or alloying, in rutile, perovskites and MgO, where Al in rutile has only a sign, in r²SCAN+rVV10, PBEsol and the LDA: 7 changes are off by 132%, 122% and 136% of their mean size (mark 50%); the sign is right in 8, 5 and 7 of 10 (mark 80%). That misses. Scored again afterwards, with each polar cell's own permittivity: 7 changes are off by 62%, 72% and 63% of their mean size; the sign is right in 8, 6 and 7 of 10.", "Whether a crystal, alloy or strained film is ferroelectric when cold, in r²SCAN+rVV10, PBEsol and the LDA: it's right in 17, 15 and 17 of 19 (mark 80%). That passes.", "SrTiO₃'s permittivity between ±1 MV/cm at room temperature, from a fit that is probably extrapolated, and which of two directions in rutile a field lowers more, in r²SCAN+rVV10, PBEsol and the LDA: 1 value is off by 39%, 54% and 17%, or with signs 39%, 54% and 17% (mark 30%); the sign is right in 1, 1 and 1 of 1 (mark 100%). That misses.", "Undoped oxides' soft modes at room temperature, in r²SCAN+rVV10, PBEsol and the LDA: 11 values are off by a mean 17%, 27% and 15%, or with signs −14%, −27% and −9% (mark 15%). That misses.", "Undoped oxides' lattice constants at room temperature, in r²SCAN+rVV10, PBEsol and the LDA: 12 values are off by a mean 0.2%, 0.3% and 1.2%, or with signs −0.2%, −0.3% and −1.2% (mark 0.5%). That passes.", "Undoped oxides' optical permittivity, which for the first method is PBEsol's on its structure, in r²SCAN+rVV10, PBEsol and the LDA: 7 values are off by a mean 15%, 16% and 15%, or with signs 15%, 16% and 15% (mark 10%). That misses.", "Undoped oxides' gaps, mostly optical ones, in HSE06, the dielectric-dependent hybrid, r²SCAN+rVV10, PBEsol and the LDA: 18 values are off by a mean 8%, 6%, 29%, 42% and 40%, or with signs −2.6%, 3.0%, −29%, −42% and −40% (mark 10%); 11 changes are off by 38%, 20%, 38%, 48% and 43% of their mean size (mark 50%); the sign is right in 10, 11, 10, 9 and 10 of 11 (mark 80%). That passes.", "Undoped SrTiO₃ is slightly ferroelectric here in r²SCAN+rVV10 and PBEsol, but not in the LDA, so a change that undoes this can raise its permittivity. The real crystal isn't polar even when cold, because of its ions' quantum motion, which is left out here.", "A ferroelectric cell's permittivity is that of one frozen domain. So a dopant or strain that makes it more polar can lower it here, and yet raise it at room temperature, by bringing the Curie point nearer. No such permittivity has a check against measurements.", "A finer k-mesh moved a soft mode's force constant by up to 0.1 eV/Å² in rutile, anatase and SrTiO₃, which is about 3% of a permittivity of 100, and 30% of one of 1,000. Equivalent axes can differ by as much. Four cases were repeated whole on finer meshes, which moved their gaps by under 1%.", "In the first 63 repeats in Quantum ESPRESSO, with other potentials, PBEsol's 1/ε differed by a median 3%. Soft crystals differed more: KTaO₃'s permittivity was about 330 here and 2,500 there, and BaO's 109 and 75.", "A doped cell is one arrangement, and not an average over them. So the arrangement, and the cell's shape, can decide the sign of a change, and of a trend with the share.", "The learned potential slightly favours polar forms. Of the first 135 cells that were searched again from another seed, two ended lower, by 1 and 4 meV per formula unit. "], "doubts": ["Some of these results are doubtful; see the notes after them."], "static_permittivity_along_a_b_c": {"r²SCAN+rVV10": [92.3, 228, 62.6], "PBEsol": [105, 189, 68.8], "LDA": [78.5, 178, 54.8]}, "mean_static_permittivity": {"r²SCAN+rVV10": 128, "PBEsol": 121, "LDA": 104}, "optical_permittivity_along_a_b_c": {"PBEsol on the r²SCAN+rVV10 structure": [5.66, 5.78, 5.73], "PBEsol": [5.63, 5.74, 5.71], "LDA": [5.64, 5.77, 5.73]}, "along b (the most polarisable axis in PBEsol)": {"static_permittivity's_numerical_range": {"r²SCAN+rVV10": [186, "no upper bound"], "PBEsol": [169, 233], "LDA": [141, "no upper bound"]}, "permittivity_between_fields_of_±1_MV_per_cm": {"r²SCAN+rVV10": 124, "PBEsol": 154, "LDA": 115}, "polarisation_gained_in_each_field_uC_per_cm2": {"r²SCAN+rVV10": [10.89, 10.89], "PBEsol": [8.37, 18.73], "LDA": [10.08, 10.08]}, "energy_stored_in_each_field_J_per_cm3": {"r²SCAN+rVV10": [4.27, 4.27], "PBEsol": [3.48, 4.78], "LDA": [4.18, 4.18]}}, "soft_mode_along_a_b_c_per_cm": {"r²SCAN+rVV10": [91, 37, 149], "PBEsol": [87, 87, 145], "LDA": [93, 33, 171]}, "its_share_of_the_ions'_permittivity": {"r²SCAN+rVV10": [0.15, 0.26, 0.16], "PBEsol": [0.23, 0.17, 0.18], "LDA": [0.16, 0.33, 0.59]}, "the_cell's_lowest_and_highest_optical_vibration_per_cm": {"PBEsol": [45, 809]}, "gap_eV": {"r²SCAN+rVV10": 2.36, "PBEsol": 2.04, "LDA": 2.04, "HSE06": 3.51, "dielectric-dependent hybrid": 3.57}, "dielectric-dependent_hybrid's_share_of_exact_exchange": 0.175, "space_group": {"r²SCAN+rVV10": "P2, barely polar", "PBEsol": "P1, with a polar distortion", "LDA": "P2, barely polar"}, "a_b_c_A": {"r²SCAN+rVV10": [3.853, 3.852, 3.891], "PBEsol": [3.845, 3.848, 3.886], "LDA": [3.809, 3.81, 3.858]}, "angles_deg": {"r²SCAN+rVV10": [90.0, 90.0, 90.1], "PBEsol": [89.9, 90.0, 90.1], "LDA": [90.0, 90.0, 90.1]}, "volume_per_formula_unit_A3": {"r²SCAN+rVV10": 57.75, "PBEsol": 57.5, "LDA": 55.98}, "mean_polar_shift_of_Ti_along_a_b_c_A": {"r²SCAN+rVV10": [0.0, 0.0, -0.006], "PBEsol": [0.002, 0.021, -0.004], "LDA": [0.0, 0.0, -0.004]}, "polarisation_of_the_ions'_shifts_by_formal_charges_uC_per_cm2": {"r²SCAN+rVV10": 0.4, "PBEsol": 3.4, "LDA": 0.6}, "mean_angle_at_the_anions_that_join_octahedra_deg": {"r²SCAN+rVV10": 172.5, "PBEsol": 169.9, "LDA": 171.1}, "what_explains_them_in_r²SCAN+rVV10": {"by_element": {"Sr": {"mean_bond_A": 2.712, "shortest_bond_A": 2.595, "coordination": 11.3, "largest_shift_A": 0.08, "mean_PBEsol_born_charge_along_a_b_c_e": [2.58, 2.52, 2.66]}, "La": {"mean_bond_A": 2.667, "shortest_bond_A": 2.556, "coordination": 11.0, "largest_shift_A": 0.09, "mean_PBEsol_born_charge_along_a_b_c_e": [4.11, 4.38, 4.33]}, "Ti": {"mean_bond_A": 1.948, "shortest_bond_A": 1.926, "coordination": 6.0, "largest_shift_A": 0.03, "mean_PBEsol_born_charge_along_a_b_c_e": [6.35, 6.63, 6.43]}, "Al": {"mean_bond_A": 1.917, "shortest_bond_A": 1.908, "coordination": 6.0, "largest_shift_A": 0.0, "mean_PBEsol_born_charge_along_a_b_c_e": [3.92, 3.85, 3.98]}, "O": {"largest_shift_A": 0.32, "mean_PBEsol_born_charge_along_a_b_c_e": [-2.9, -2.97, -2.97]}}, "framework's_bonds": {"ideal": 24, "lost": 0, "new": 0}, "valence_edge": {"over_the_mean_potential_at_the_oxygen_cores_eV": 122.21, "elements'_shares": {"O": 0.97}}, "conduction_edge": {"over_the_mean_potential_at_the_oxygen_cores_eV": 124.57, "elements'_shares": {"Ti": 0.96}}}, "changes": {"from": "perovskite SrTiO₃, stress-free", "1000 over the mean static permittivity": {"r²SCAN+rVV10": 6.3, "PBEsol": 5.2, "LDA": 8.1, "methods_agree_on_the_sign": "yes"}, "the permittivity between fields of ±1 MV/cm along the most polarisable axis": {"r²SCAN+rVV10": -115.0, "PBEsol": -113.0, "LDA": -80.0, "methods_agree_on_the_sign": "yes"}, "the gap, in eV": {"r²SCAN+rVV10": -0.02, "PBEsol": -0.08, "LDA": 0.06, "HSE06": 0.02, "dielectric-dependent hybrid": 0.15, "methods_agree_on_the_sign": "no"}}, "r²SCAN+rVV10_structure": {"cell_A": [[3.85, 3.849, 0.0], [3.856, -3.855, 0.0], [0.0, 0.0, -7.782]], "fractional_positions": {"Sr": "0.0000 0.0000 0.4922; 0.0000 0.0000 0.0102; 0.5000 0.5000 0.0070", "La": "0.5000 0.5000 0.4884", "Ti": "0.0000 0.5000 0.7536; 0.5000 0.0000 0.7511; 0.5000 0.0000 0.2477", "Al": "0.0000 0.5000 0.2497", "O": "0.0000 0.5000 0.4987; 0.0000 0.5000 0.0011; 0.2156 0.2140 0.7490; 0.5000 0.0000 0.5006; 0.2599 0.2654 0.2552; 0.5000 0.0000 0.9990; 0.2912 0.7102 0.7431; 0.2410 0.7544 0.2530; 0.7088 0.2898 0.7431; 0.7844 0.7860 0.7490; 0.7590 0.2456 0.2530; 0.7401 0.7346 0.2552"}}, "notes_on_the_results": {"doubts": ["In r²SCAN+rVV10 and the LDA a vibration that carries a dipole is so soft that the static permittivity along b (the most polarisable axis in PBEsol) is uncertain by more than 20%.", "The cell has a polar distortion in PBEsol but not in r²SCAN+rVV10 and the LDA, so their static permittivities may lie on opposite sides of a polar instability.", "In PBEsol a field of 1 MV/cm seems to switch the cell to another polarisation or form, which may even lie slightly lower, so the permittivity between the fields includes that jump, and may not be reversible.", "In PBEsol the cell is polar, so its permittivity may be a frozen ferroelectric's, and far from that at room temperature."]}, "run_times": ["a search with the learned potential PET-MAD, 3 runs (20 atoms): 79 to 157 s each on 16 vCPUs (AMD EPYC, Intel Xeon).", "PBEsol relaxation in VASP, 8 runs (20 atoms): 97 to 380 s each on 16 vCPUs (AMD EPYC, Intel Xeon).", "PBEsol forces on displaced atoms in VASP, 11 runs (20 atoms): 586 to 1,289 s each on 16 vCPUs (AMD EPYC, Intel Xeon).", "r²SCAN+rVV10 relaxation in VASP, 5 runs (20 atoms): 293 to 1,617 s each on 16 vCPUs (AMD EPYC, Intel Xeon).", "PBEsol permittivity and Born charges by perturbation theory in VASP, 4 runs (20 atoms): 465 to 1,308 s each on 16 vCPUs (AMD EPYC, Intel Xeon).", "r²SCAN+rVV10 forces on displaced atoms in VASP, 9 runs (20 atoms): 475 to 840 s each on 16 vCPUs (AMD EPYC).", "r²SCAN+rVV10 relaxation under constant forces in VASP, 3 runs (20 atoms): 1,101 to 1,353 s each on 16 vCPUs (AMD EPYC).", "r²SCAN+rVV10 levels on a fine mesh in VASP (20 atoms): 291 s on 16 vCPUs (Intel Xeon).", "PBEsol relaxation under constant forces in VASP, 2 runs (20 atoms): 246 to 718 s each on 16 vCPUs (AMD EPYC, Intel Xeon).", "PBEsol levels on a fine mesh in VASP, 4 runs (20 atoms): 118 to 176 s each on 16 vCPUs (AMD EPYC, Intel Xeon).", "LDA relaxation in VASP, 3 runs (20 atoms): 229 to 856 s each on 16 vCPUs (AMD EPYC, Intel Xeon).", "LDA forces on displaced atoms in VASP, 5 runs (20 atoms): 126 to 532 s each on 16 vCPUs (AMD EPYC, Intel Xeon).", "LDA permittivity and Born charges by perturbation theory in VASP (20 atoms): 472 s on 16 vCPUs (Intel Xeon).", "LDA relaxation under constant forces in VASP (20 atoms): 203 s on 16 vCPUs (Intel Xeon).", "LDA levels on a fine mesh in VASP (20 atoms): 209 s on 16 vCPUs (AMD EPYC).", "HSE06 single point in VASP, 3 runs (20 atoms): 255 to 371 s each on 32 vCPUs (AMD EPYC).", "dielectric-dependent hybrid single point in VASP (20 atoms): 410 s on 32 vCPUs (AMD EPYC)."]}